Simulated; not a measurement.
{"formula": "Cu5In", "space_group": "P4/mmm", "property": "orbital make-up of the electronic states", "method": {"name": "r²SCAN, with Löwdin's projections of the states", "program": "our DFT code", "known_error": "In our tests on 61 crystals, our DFT code and VASP agreed within 0.05 eV on a centre and 1 point on a share nine times in ten, but another choice of orbitals often changes a share by 10 to 60% of itself, and typically moves a centre by 0.1 eV, or by 0.3 for an early metal's d and 0.7 for a metal's p."}, "notes": ["Our DFT code projects the states on free atoms' orbitals, made orthogonal by Löwdin's method, and our own script averages over energy, so counts and shares are approximate.", "A shell's centre is the mean energy of the middle 80% of its filled states, over all its element's atoms, and its marks are the means around their 10% and 90% points. Its count includes its share of the bonds, so a formally empty shell has one too.", "Energies are from the Fermi level, and states are counted down to −12 eV, or −17 for In 5s and In 5p. A shell may have gaps between its marks, so its centre is a mean and needn't be a level. Weight in a distant band can pull a mark far out, and the centre too.", "Densities of states are of both spins, and are converged to about 5%, except beside narrow peaks and in dips. Those at the Fermi level are averaged over about 0.1 eV, so beside a steep edge they take in its tail.", "These states are calculated without spin–orbit coupling, which would split In 5p."], "caution": "Some of these results are doubtful; see the notes after them.", "structure": {"cell": {"a": 3.016, "c": 8.664}, "sites": [["Cu", "1a", 0, 0, 0], ["Cu", "2g", 0, 0, 0.2976], ["Cu", "2h", 0.5, 0.5, 0.1499], ["In", "1d", 0.5, 0.5, 0.5]], "relaxed_in": "r²SCAN", "starting_structure": "a calculated one from the Alexandria database"}, "values": {"filled_shells": {"Cu 3d": {"electrons_per_atom": 9.8, "centre_eV": -3.05, "lower_mark_eV": -4.4, "upper_mark_eV": -1.9}, "In 5s": {"electrons_per_atom": 1.2, "centre_eV": -6.48, "lower_mark_eV": -10.1, "upper_mark_eV": -1.3}, "In 5p": {"electrons_per_atom": 2.6, "centre_eV": -4.17, "lower_mark_eV": -8.3, "upper_mark_eV": -0.7}}, "states_at_the_fermi_level_per_eV_per_atom": 0.3, "mean_states_per_eV_per_atom_in_ranges_from_the_fermi_level": {"−1.5 to 0 eV": 0.36, "−0.3 to 0 eV": 0.31, "0 to 0.3 eV": 0.28, "0 to 1.5 eV": 0.24}, "shares_at_the_fermi_level_percent": {"Cu 3d": 29, "In 5p": 19, "In 5s": 5, "the rest": 47}, "states_at_the_fermi_level_per_eV_per_atom_of_its_element": {"Cu 3d": 0.1, "In 5s": 0.094, "In 5p": 0.34}}, "ground_state": {"method": "r²SCAN", "program": "our DFT code", "energy_above_hull_meV_per_atom": 69, "magnetic_order": "none"}, "notes_on_the_results": {"notes": ["Within 1.5 eV of the Fermi level the density of states, per eV and atom and averaged over about 0.1 eV, is highest (0.62) at the lower end of that range. Within 1.5 eV of the Fermi level it is lowest (0.21) at +1.00 eV.", "The rest of the states lies in shells that aren't named, such as most elements' outer s, or in no orbital, as between the atoms. At the Fermi level it is so large that the named shells are a poor description. Most metals' empty p shells aren't projected on, so their neighbours' counts and shares take in part of that weight.", "The remaining notes are on the crystal's structure and ground state.", "Another structure of this formula, one from Alexandria in space group P-62m, lies 34 meV per atom below the crystal."]}, "run_times": {"this_property": ["Our DFT code, r²SCAN single point with density of states (6 atoms, 576 k-points, 3,872-point k-mesh for the density of states): 3.5 min on 4 vCPUs (Intel Xeon)."]}}